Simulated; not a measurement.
{"formula": "Rb2NpSi3O9", "space_group": "P6_3/m", "property": "magnetic ground state among collinear orders", "method": {"name": "r²SCAN+U (U = 1 eV on Np)", "program": "dft", "known_error": "Our tests don't give its error for the magnetic order of a compound of Np or Pu, and it can choose the wrong order, or give one to a crystal that really has none."}, "notes": ["The moments are spins alone, and a site's is that within a sphere whose radius is about 0.4 of its atom's shortest bond.", "The values with spin–orbit coupling rest on a further run, with no atom moved and the spins started along c. All the others leave it out. A small change in an actinide's spin doesn't show that the coupling matters little.", "The moments on neptunium are the spins alone, without the orbital moment, which opposes the spin and is usually as large or larger. The real moments on neptunium, and their order, may be quite different, or they may vanish.", "With spin–orbit coupling a gap in r²SCAN+U is usually too narrow, so it needn't be nearer the real one than the gap without."], "caution": "Some of these results are doubtful; see the notes after them.", "values": {"magnetic_order": "antiferromagnetic", "kind_of_order_is_decided_in_this_method": false, "net_moment_μB_per_formula_unit": 0.0, "site_moments_μB": {"Np": [2.62, -2.62]}, "with_spin_orbit": {"sizes_of_spin_moments_μB": {"Np": 2.5}}, "without_it_on_the_same_k_points": {"sizes_of_spin_moments_μB": {"Np": 2.62}}, "list_of_orders": [{"order": "spins opposed in all of the Np–Np pairs at 5.26 Å and 2/3 at 7.23 Å", "energy_meV_per_magnetic_atom": -0.5}, {"order": "the ground state's order (spins opposed in all of the Np–Np pairs at 5.26 Å and none at 7.23 Å)", "energy_meV_per_magnetic_atom": -0.3}, {"order": "spins opposed in half of the Np–Np pairs at 5.26 Å and 2/3 at 7.23 Å", "energy_meV_per_magnetic_atom": -0.2}, {"order": "spins opposed in half of the Np–Np pairs at 5.26 Å and none at 7.23 Å", "energy_meV_per_magnetic_atom": -0.2}, {"order": "parallel spins", "energy_meV_per_magnetic_atom": 0}]}, "structure": {"cell": {"a": 7.226, "c": 10.529}, "sites": [["Rb", "4f", "1/3", "2/3", 0.0573], ["Np", "2b", 0, 0, 0], ["Si", "6h", 0.3966, 0.1328, 0.25], ["O", "6h", 0.4921, 0.3931, 0.25], ["O", "12i", 0.0293, 0.7603, 0.6207]], "relaxed_in": "r²SCAN+U (U = 1 eV on Np)", "starting_structure": "a guess, made by putting other elements into another crystal's structure, and relaxing or resizing it with learned potentials"}, "ground_state": {"method": "r²SCAN+U", "program": "dft", "energy_above_hull_meV_per_atom": 0}, "notes_on_the_results": {"notes": ["By their coarse meshes of k-points, the list's energies can be several meV off.", "The lowest orders that were compared lie within 1 meV per magnetic atom of each other, so in this method the crystal would order only below about 10 K, if at all, unless other pairs of spins couple more strongly.", "The magnetic order is undecided, since the lowest states are too close to rank with confidence. One of them has a net moment of 3.0 μB per formula unit, and the values are for another. Spins are opposed in all of the Np–Np pairs at 5.26 Å and in none at 7.23 Å. The spins form alternating (001) layers, 5.3 Å apart.", "This is the lowest state found from seven collinear starts. The list's distances and energies, per Np, are from rougher runs with fewer k-points, on the structure relaxed from parallel spins. With the full k-points, and relaxed only where that promised a gain, this state lies 0.3 meV per Np below parallel spins. Relaxing this order promised next to no gain, so its structure is the one to which the parallel start relaxed. The order that is lowest in the list has no final run to set against this one, so the pattern of the opposed spins is in doubt. The gap depends on the order: in r²SCAN+U and on the same k-points, another state, with a net moment of 3.0 μB per formula unit, has a gap that is 0.22 eV narrower. The list leaves out further states, from −0.1 up.", "The electrons with a U may settle in several states, and this is the lowest that a search found in this cell. A run that starts from free atoms' orbitals, with high parallel spins, ends instead in a metal. That lies 56 meV per atom above the lowest state that a search of the orbitals finds, with both on a starting guess that a learned potential had relaxed and DFT hadn't."]}}